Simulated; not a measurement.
{"formula": "BaYMn2O5", "space_group": "P4/nmm", "property": "magnetic moments under pressure", "method": {"name": "r²SCAN+U (U = 1.7 eV on Mn), from cells of slightly less and more volume with the shape and atoms relaxed, at 0 K", "program": "dft", "known_error": "In our tests of r²SCAN on three strongly magnetic metals, the net moment's fall with pressure was within 12% of the measured one in two of them, but three times too small in YFe₂, and in 29 crystals whose d ln m/d ln V was 1 or more, another meta-GGA found no magnetic order in half, and typically differed by a factor of two in the rest."}, "notes": ["The remaining notes are on the crystal's structure and ground state.", "r²SCAN+U can choose the wrong magnetic order, or give one to a crystal that really has none."], "caution": "The crystal's structure or ground state is in some doubt; see the notes after the results.", "structure": {"origin_choice": 2, "cell": {"a": 5.564, "c": 7.611}, "sites": [["Ba", "2a", 0.75, 0.25, 0], ["Y", "2b", 0.75, 0.25, 0.5], ["Mn", "2c", 0.25, 0.25, 0.2604], ["Mn", "2c", 0.25, 0.25, 0.7253], ["O", "2c", 0.25, 0.25, 0.9952], ["O", "8j", 0.0063, 0.0063, 0.6841]], "relaxed_in": "r²SCAN+U (U = 1.7 eV on Mn)", "starting_structure": "a measured one from the Crystallography Open Database"}, "values": {"log_moment_slope_with_log_volume": 0.08, "hydrostatic_bulk_modulus_GPa": 122}, "ground_state": {"method": "r²SCAN+U", "program": "dft", "energy_above_hull_meV_per_atom": 0, "magnetic_order": "antiferromagnetic", "kind_of_order_is_decided_in_this_method": false}, "notes_on_the_results": {"notes": ["With 2% less and more volume (steps of 0.02 in ln V), and the shape and atoms relaxed, in the same magnetic order, the pressure changes by +2.65 and −2.24 GPa, which is a bulk modulus of 122 GPa. Each 1% of volume changes a by 0.21% and c by 0.59%.", "The integral of the spin density's size, which is 1.00 μB per atom, changes by −0.45% when squeezed and by −0.15% when stretched, so d ln m/d ln V is 0.08.", "The remaining notes are on the crystal's structure and ground state.", "The Mn ions lie on a symmetry axis and, by a rough count from the net moment, may have their d level partly filled, and no run started from a Jahn–Teller distortion that alternates from ion to ion. So r²SCAN+U could have missed a gap that needs such a distortion, or an order of the orbitals or charges.", "The crystal comes out as a metal with its U, which suits insulators: a U favours moments, and an order of charges or orbitals that would open a gap can be missed."]}, "run_times": {"this_property": ["r²SCAN+U relaxation in a fixed cell, 5 runs (18 atoms, 392 k-points, spin-polarised): from 71 s to 1.9 min (both of those: 6 steps) on 16 vCPUs (AMD EPYC), summing to 7.7 min."]}}